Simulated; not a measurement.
{"formula": "Y2Pd14B5", "space_group": "I4_1/amd", "property": "Bader charges", "method": {"name": "r²SCAN, with Bader's analysis of the density", "program": "our DFT code", "known_error": "In our tests on over 100 crystals, our DFT code's and VASP's mean charges of an element differed by 0.01 e in the median, and by about 0.3 e at most, in perchlorates, where our DFT code's match a calculation with all the electrons."}, "notes": ["Sites are numbered by element in the order of the structure's list, and are given only where an element's atoms differ by 0.05 e or more.", "A Bader charge is not an oxidation state: in a salt it's usually smaller, and in an alloy it also counts how the atoms share the space.", "Our own script averages the atoms' charges, and gives any maximum of the density on a bond between two like atoms of a non-metal or metalloid to those atoms.", "Electrons between the atoms, as in an electride, count as an atom's unless the density has a maximum there."], "values": {"mean_charges_e": {"Y": 1.82, "Pd": -0.29, "B": 0.08}, "charges_of_unlike_sites_e": {"Pd1": -0.17, "Pd2": -0.27, "Pd3": -0.3, "Pd4": -0.35, "B1": 0.21, "B2": 0.04}, "mean_basin_volumes_Å3": {"Y": 13.4, "Pd": 16.0, "B": 7.7}}, "structure": {"origin_choice": 2, "cell": {"a": 8.235, "c": 17.052}, "sites": [["Y", "8e", 0, 0.25, 0.1592], ["Pd", "8c", 0, 0, 0], ["Pd", "16g", 0.187, 0.437, 0.875], ["Pd", "16h", 0, 0.037, 0.7305], ["Pd", "16h", 0, 0.0813, 0.4325], ["B", "4a", 0, 0.75, 0.125], ["B", "16f", 0.2894, 0, 0]], "relaxed_in": "r²SCAN", "starting_structure": "a measured one from the Crystallography Open Database"}, "ground_state": {"method": "r²SCAN", "program": "our DFT code", "energy_above_hull_meV_per_atom": 51, "magnetic_order": "none"}, "run_times": {"this_property": ["Our DFT code, r²SCAN single point with Bader charges (42 atoms, 147 k-points): 51 s on 16 vCPUs (AMD EPYC)."]}}